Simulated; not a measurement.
{"material": "IrGa2", "space_group": "Cmcm (63)", "method": "Plane-wave PAW DFT in our DFT code, on a perfect, fully ordered crystal, which may really be disordered, or stable only at another pressure or temperature. The main method, r²SCAN, relaxed it at 0 K within its space group, and searched its primitive cell for a lower electronic or magnetic state. Its Fermi surface is in r²SCAN, PBEsol, LAK (the meta-GGA of Lebeda, Aschebrock and Kümmel), HSE06 and r²SCAN with spin–orbit coupling, all from that structure and any moments, with no further search. Spin–orbit coupling is left out unless it's named. The interpolated bands were cut into sheets at a row of energies, for a thermal mean at 295 K, and Chambers's formula was summed over the electrons' semiclassical orbits on them, without magnetic breakdown. Except in any section on phonons, the scattering isn't calculated. Every state is assumed to have either the same mean free path λ or the same relaxation time, whose size then cancels from the weak-field Hall coefficient. In r²SCAN with spin–orbit coupling the sheets are the program's coarser ones, since the run with the usual ones failed. The Hall tensors for assumed scattering in r²SCAN with spin–orbit coupling, at 295 K, and any bands' parts of them, come instead from further runs, in which our own code summed the weak-field limit of Chambers's formula over the sheets' triangles, with no orbits. Those sheets were cut at the usual accuracy, though in r²SCAN with spin–orbit coupling without the program's optional refinement.", "definitions": "The Hall tensor R is that of E = (R B) × J, and is negative for electrons. Its mean is a third of its trace. The Hall density is 1/|eR|, from that mean, and counts the carriers only for a single round pocket. ρλ is the resistivity times an equal path, and its mean is that of the mean conductivity. The Hall mobility is the size of the mean R over the mean resistivity, so in an anisotropic metal it mixes directions. It's left out where the anisotropy is extreme, or puts it above the mobility for every choice of axes. The ballistic conductance is per area of the named plane. x lies along a, y in the plane of a and b, and z at right angles to both.", "tests": "Our tests, as shares of a Hall tensor's largest component (or of 0.5e-10 m³/C, if that is more), for assumed scattering: in the main method, finer meshes and sheets moved about 4,000 metals' tensors at 0 K by a median 0.3%, about one in 100 by over 10%, and the worst by 56%. Our own sum over the triangles stands in for the orbits where the usual sheets failed, where ρλ differs over tenfold between directions, or where the tensors at 0 and 295 K lie very far apart. In PBEsol, VASP with BoltzTraP2 repeated 131 cells of up to 8 atoms within a median 2.5% for equal paths and 5% for equal times, though a tenth were over about 20% off, and the worst 73%. The finer settings moved the mean transverse magnetoresistance at 100 T nm by a median 0.3% of itself and up to 20%, where it's over 0.001%. HSE06's k-mesh is twice as coarse as the others', and neither it nor the phonons' meshes were tested.", "lab_check": "Our Hall coefficients missed their lab check, which was fixed beforehand for equal paths. In 15 nonmagnetic compounds at room temperature, two of them silicides and none an aluminide, the main method's differed from the measured ones by a median 59%, with one sign wrong, and 5 of 14 elements' signs were wrong too. For equal times the compounds' differed by 57%, with no sign wrong. With the phonons' own scattering they differed by 39%, with no sign wrong, in the 14 that gave a value. Most of the measurements are of films or were read off figures, and three doubtful ones were left out. Other studies of three of our worst misses, which we looked for only afterwards, differ from those used by up to tenfold and lie nearer to ours, so these figures may overstate our errors up to twofold.", "series": ["The Ga–Ir system: Hall coefficients"], "doubts": ["Some of these results are doubtful; see the notes after them."], "with_the_phonons'_scattering": "Its phonons weren't calculated, so its stability is unchecked too.", "Hall_coefficient_at_295_K_for_assumed_scattering_1e-10_m3_C": {"r²SCAN": {"equal_mean_free_paths": {"field along a": -4.6, "field along b": 2.88, "field along c": 2.67, "mean": 0.319}, "equal_relaxation_times": {"field along a": -6.65, "field along b": 3.06, "field along c": 2.77, "mean": -0.274}}, "PBEsol": {"equal_mean_free_paths": {"field along a": -4.93, "field along b": 2.66, "field along c": 2.4, "mean": 0.044}, "equal_relaxation_times": {"field along a": -6.21, "field along b": 3.02, "field along c": 2.76, "mean": -0.143}}, "LAK": {"equal_mean_free_paths": {"field along a": -4.62, "field along b": 3.05, "field along c": 2.79, "mean": 0.409}, "equal_relaxation_times": {"field along a": -6.77, "field along b": 3.11, "field along c": 2.93, "mean": -0.245}}, "HSE06": {"equal_mean_free_paths": {"field along a": -5.96, "field along b": 2.93, "field along c": 2.71, "mean": -0.106}, "equal_relaxation_times": {"field along a": -7.49, "field along b": 3.16, "field along c": 2.65, "mean": -0.56}}, "r²SCAN with spin–orbit coupling": {"equal_mean_free_paths": {"field along a": -5.28, "field along b": 3.08, "field along c": 2.85, "mean": 0.216}, "equal_relaxation_times": {"field along a": -7.36, "field along b": 3.26, "field along c": 2.58, "mean": -0.511}}}, "its_mean_for_equal_paths": {"sign": "The methods disagree on its sign.", "range_across_methods_1e-10_m3_C": 0.515, "as_percent_of_their_mean_size": 240.0, "equal_times_give_the_opposite_sign_in": ["r²SCAN", "LAK", "r²SCAN with spin–orbit coupling"]}, "by_band_in_r²SCAN_for_equal_paths": {"about": "The bands near the Fermi level, upwards in energy, but for those with next to no part. Two that a screw axis sticks together on a face of the zone count as one.", "bands": [{"percent_of_the_conductivity": 34.7, "part_of_the_mean_Hall_coefficient_1e-10_m3_C": -0.324}, {"percent_of_the_conductivity": 32.6, "part_of_the_mean_Hall_coefficient_1e-10_m3_C": 0.212}, {"percent_of_the_conductivity": 32.6, "part_of_the_mean_Hall_coefficient_1e-10_m3_C": 0.43}]}, "magnetoresistance": {"about": "The rise of the resistivity in a field, in % and to no finer than 0.001, for equal paths. It depends only on the field times the path. A mean is over fields and currents along x, y and z. These values have no lab check.", "transverse_mean": {"r²SCAN": {"100 T nm": 0.59, "1000 T nm": 24.0}, "PBEsol": {"100 T nm": 0.66, "1000 T nm": 25.0}, "LAK": {"100 T nm": 0.54, "1000 T nm": 22.0}, "HSE06": {"100 T nm": 0.62, "1000 T nm": 24.0}, "r²SCAN with spin–orbit coupling": {"100 T nm": 1.6, "1000 T nm": 43.0}}, "longitudinal_mean": {"r²SCAN": {"100 T nm": 0.23, "1000 T nm": 8.0}, "PBEsol": {"100 T nm": 0.27, "1000 T nm": 8.4}, "LAK": {"100 T nm": 0.21, "1000 T nm": 7.6}, "HSE06": {"100 T nm": 0.26, "1000 T nm": 8.1}, "r²SCAN with spin–orbit coupling": {"100 T nm": 0.2, "1000 T nm": 6.5}}, "in_r²SCAN_at_100_T_nm": {"field along x": {"current along x": 0.01, "current along y": 0.6, "current along z": 0.2}, "field along y": {"current along x": 0.037, "current along y": 0.37, "current along z": 1.2}, "field along z": {"current along x": 0.026, "current along y": 1.5, "current along z": 0.32}}}, "Fermi_surface": {"r²SCAN": {"rho_lambda_1e-16_ohm_m2": {"along a": 9.52, "along b": 61.2, "along c": 53.5, "mean": 21.4}, "mean_speed_1e5_m_s": 8.81, "ballistic_conductance_1e15_S_m2": {"(001)": 0.196, "(100)": 0.583, "(010)": 0.184, "(110)": 0.561, "(101)": 0.553, "(011)": 0.185, "(111)": 0.535}}, "PBEsol": {"rho_lambda_1e-16_ohm_m2": {"along a": 9.51, "along b": 59.4, "along c": 52.5, "mean": 21.3}, "mean_speed_1e5_m_s": 8.22, "ballistic_conductance_1e15_S_m2": {"(001)": 0.2, "(100)": 0.587, "(010)": 0.189, "(110)": 0.564, "(101)": 0.556, "(011)": 0.19, "(111)": 0.537}}, "LAK": {"rho_lambda_1e-16_ohm_m2": {"along a": 9.52, "along b": 62.0, "along c": 55.2, "mean": 21.5}, "mean_speed_1e5_m_s": 9.08, "ballistic_conductance_1e15_S_m2": {"(001)": 0.189, "(100)": 0.58, "(010)": 0.179, "(110)": 0.558, "(101)": 0.55, "(011)": 0.177, "(111)": 0.533}}, "HSE06": {"rho_lambda_1e-16_ohm_m2": {"along a": 9.47, "along b": 62.0, "along c": 54.9, "mean": 21.4}, "mean_speed_1e5_m_s": 10.1, "ballistic_conductance_1e15_S_m2": {"(001)": 0.195, "(100)": 0.586, "(010)": 0.184, "(110)": 0.564, "(101)": 0.556, "(011)": 0.183, "(111)": 0.537}}, "r²SCAN with spin–orbit coupling": {"rho_lambda_1e-16_ohm_m2": {"along a": 9.48, "along b": 65.8, "along c": 54.8, "mean": 21.6}, "mean_speed_1e5_m_s": 8.32, "ballistic_conductance_1e15_S_m2": {"(001)": 0.188, "(100)": 0.581, "(010)": 0.175, "(110)": 0.559, "(101)": 0.552, "(011)": 0.175, "(111)": 0.534}}}, "at_0_K": {"Hall_coefficient_1e-10_m3_C": {"r²SCAN": {"equal_mean_free_paths": {"field along a": -4.38, "field along b": 2.89, "field along c": 2.69, "mean": 0.399}, "equal_relaxation_times": {"field along a": -6.61, "field along b": 3.06, "field along c": 2.79, "mean": -0.254}}}, "largest_change_of_a_component_with_finer_meshes_and_sheets_in_r²SCAN": {"equal_mean_free_paths": {"1e-10_m3_C": 0.006, "percent_of_the_largest_component": 0.1}, "equal_relaxation_times": {"1e-10_m3_C": 0.005, "percent_of_the_largest_component": 0.1}}}, "copper_calculated_likewise": {"Hall_coefficient_at_295_K_1e-10_m3_C": {"with_the_phonons'_scattering": {"r²SCAN": -0.399, "PBEsol": -0.389, "RPBE": -0.477}, "equal_mean_free_paths": {"r²SCAN": -0.357, "PBEsol": -0.358, "LAK": -0.35, "HSE06": -0.375}, "equal_relaxation_times": {"r²SCAN": -0.452, "PBEsol": -0.453, "LAK": -0.444, "HSE06": -0.472}}, "transverse_magnetoresistance_at_100_T_nm_percent": {"r²SCAN": 0.027, "PBEsol": 0.027, "LAK": 0.027, "HSE06": 0.028}}, "structure_in_r²SCAN": {"conventional_cell": {"lengths_A": [3.887, 12.9952, 10.9054], "angles_deg": [90.0, 90.0, 90.0]}, "primitive_vectors_A": [[1.9435, -6.4976, 0.0], [1.9435, 6.4976, 0.0], [0.0, 0.0, 10.9054]], "fractional_sites": [["Ir", 0.8509, 0.1491, 0.25], ["Ir", 0.1491, 0.8509, 0.75], ["Ir", 0.6401, 0.3599, 0.1224], ["Ir", 0.3599, 0.6401, 0.6224], ["Ir", 0.6401, 0.3599, 0.3776], ["Ir", 0.3599, 0.6401, 0.8776], ["Ga", 0.2325, 0.7675, 0.25], ["Ga", 0.7675, 0.2325, 0.75], ["Ga", 0.04, 0.96, 0.25], ["Ga", 0.96, 0.04, 0.75], ["Ga", 0.8214, 0.1786, 0.0182], ["Ga", 0.1786, 0.8214, 0.5182], ["Ga", 0.8214, 0.1786, 0.4818], ["Ga", 0.1786, 0.8214, 0.9818], ["Ga", 0.5586, 0.4414, 0.6051], ["Ga", 0.4414, 0.5586, 0.1051], ["Ga", 0.5586, 0.4414, 0.8949], ["Ga", 0.4414, 0.5586, 0.3949]]}, "notes_on_the_results": {"doubts": ["In HSE06 the program warned of a possible lower state, with a gap or unpaired spins, though true metals can get that warning too. None was searched for.", "The mean Hall coefficient's sign depends on the scattering: r²SCAN's for equal paths is the opposite of that for equal times, and so may be wrong.", "In r²SCAN its ρλ differs 6.4-fold between directions, so a polycrystal's Hall coefficient can lie far from this mean."]}, "run_times": ["relaxation of the crystal in our DFT code, with no result as it ran out of memory: 1,514 s on 32 vCPUs (Intel Xeon).", "r²SCAN relaxation of the crystal, with a search for lower electronic states, in our DFT code (18 atoms): 63 s on one H100.", "r²SCAN Fermi sheets at 295 K, with their orbits in a magnetic field, in our DFT code (18 atoms): 387 s on 16 vCPUs (Intel Xeon).", "r²SCAN Fermi sheets at 0 K, with their orbits in a magnetic field, in our DFT code, 2 runs (18 atoms): 60 to 571 s each on 16 vCPUs (AMD EPYC, Intel Xeon).", "PBEsol Fermi sheets at 295 K, with their orbits in a magnetic field, in our DFT code (18 atoms): 165 s on 16 vCPUs (Intel Xeon).", "LAK Fermi sheets at 295 K, with their orbits in a magnetic field, in our DFT code (18 atoms): 194 s on 16 vCPUs (AMD EPYC 9755).", "HSE06 Fermi sheets at 295 K, with their orbits in a magnetic field, in our DFT code (18 atoms): 518 s on 16 vCPUs (AMD EPYC 9755).", "r²SCAN with spin–orbit coupling Fermi sheets at 295 K, with their orbits in a magnetic field, in our DFT code, in which at least one calculation stopped for want of memory, 2 runs: 167 to 207 s each on 16 vCPUs (AMD EPYC).", "r²SCAN with spin–orbit coupling Fermi sheets at 295 K, with their orbits in a magnetic field, in our DFT code (18 atoms): 170 s on 32 vCPUs (AMD EPYC).", "r²SCAN with spin–orbit coupling Fermi sheets at 295 K, for the sum over their triangles, in our DFT code, in which at least one calculation stopped for want of memory: 196 s on 16 vCPUs (AMD EPYC).", "r²SCAN with spin–orbit coupling Fermi sheets at 295 K, for the sum over their triangles, in our DFT code (18 atoms): 259 s on 32 vCPUs (Intel Xeon)."]}